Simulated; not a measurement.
{"title": "Ge₂H₆(g) + Cl* → GeH₃* + GeH₃Cl(g), at a surface Si atom on Cl-covered Si(110)", "sort": "exchange with a surface group", "process": "epitaxy on Si from the vapour, or its doping, pretreatment or contamination", "equation": "Ge₂H₆(g) + Cl* → GeH₃* + GeH₃Cl(g)", "surface": "Cl-covered Si(110): unreconstructed. Each dangling bond bears Cl. That layer is crowded, so taking an atom from it also relieves strain. The site is a surface Si atom. In the equation, * marks a group on the surface.", "molecules": ["digermane"], "series": [{"series": "exchange with a surface group, as the reaction changes (crystal: Si; face: (110); cover of the other sites: Cl; at a surface Si atom)", "what_changes": "the reaction", "here": "Ge₂H₆(g) + Cl* → GeH₃* + GeH₃Cl(g)"}, {"series": "exchange with a surface group, as the face changes (reaction: Ge₂H₆(g) + Cl* → GeH₃* + GeH₃Cl(g); crystal: Si; cover of the other sites: Cl)", "what_changes": "the face", "here": "(110), at a surface Si atom"}, {"series": "exchange with a surface group, as the crystal changes (reaction: Ge₂H₆(g) + Cl* → GeH₃* + GeH₃Cl(g); face: (110); cover of the other sites: Cl)", "what_changes": "the crystal", "here": "Si, at a surface Si atom"}], "method": {"slab": "The slab has 5 atomic layers, and was built at the bulk's r²SCAN+rVV10 lattice constants. Its lowest layer is held, as is the underside's ending of H. The top's reconstruction and cover were chosen, and weren't tested against others. For this record DFT relaxed all but the 24 held atoms of the slab's 84 (Si₆₀H₁₂Cl₁₂), in a periodic cell of 11.53 by 10.87 Å at 90° (1.25 nm²) that is 27.5 Å high.", "dft": "Plane-wave PAW DFT in our DFT code, with a cutoff of 510 eV (around which the plane waves fade out), a 2×2 mesh of k-points shifted from Γ by 0.5 and 0.5 of a step, Gaussian smearing of 0.02 eV and a dipole correction. Each gas is one molecule in a box, at the same cutoff. Structures were converged on r²SCAN+rVV10's own forces, to 0.03 eV/Å unless a doubt says otherwise, by our optimiser, in which a learned potential only chooses the next point. Each energy is then a single point with a search for lower electronic states, magnetic ones included. The values in HSE06-D3(BJ), rev-vdW-DF2, RPBE and ωB97M-V are such single points on r²SCAN+rVV10's structures, and not those methods' own minima or saddles. RPBE has no dispersion term, so can put a state that dispersion binds, as it does a large adsorbed molecule, far too high.", "search": "Paths were searched with the potential PET-MAD (PET-MAD-S 1.6, learned from r²SCAN without spin), with D3(BJ) added. From 1 choice of reacting atoms it relaxed 395 poses with the bonds half made, tried to climb from 59 of them to saddles, and drove the bonds from 30 other starts, and found 14 paths, repeats included. One of the lowest paths was then tried in DFT. A path, or another reaction altogether, may exist.", "zero_point_terms": "They are harmonic, from the vibrations of 13 atoms at and around the reacting bonds, with all the others held. Each is for r²SCAN+rVV10's own states, and needn't suit a method whose value is between others.", "warnings": "The optimiser's points go through the program's interface for dynamics, which can warn of a trajectory's energy whenever the search jumps to an unrelated structure. A real change of electronic state at a given structure shows against its single point, and is then listed as a doubt."}, "known_errors": ["This sort of step hasn't been checked against measurements. Where 17 of our saddles' energies from the gas were set against experiments, mostly for small molecules on silicon and metals, r²SCAN+rVV10 was off by 0.38 eV on average (70% of their mean size), and too low in 16. On the same structures the error was 0.30 eV (55%) in rev-vdW-DF2, 0.28 eV (51%) in RPBE.", "In 94 random steps of this kind, a second search with two to four times the tries found a path more than 0.1 eV lower, or one with no barrier, in 6, where barriers averaged 1.0 eV. Six slower ones hadn't ended, and neither search can find a mechanism that wasn't among its routes.", "On our structures, mostly of non-metals, VASP's single points repeated 133 of r²SCAN+rVV10's barriers to 0.008 eV on average (1% of their mean size), and 159 reaction energies to 0.012 eV (1%). A finer k-mesh moved such values by under 0.01 eV on average (under 1%), and by 0.17 eV at most.", "Energies are electronic ones, extrapolated to no smearing, with no zero-point, thermal or entropy terms and no spin–orbit coupling. They hold for this slab and coverage, and the slab's size wasn't varied for this case."], "reacting_bonds": {"where_the_product's_search_began": "the two bonds swap partners", "bonds_to_form": ["Ge85–Si5", "Ge86–Cl83"], "bonds_to_break": ["Ge85–Ge86", "Si5–Cl83"]}, "outcome": "No path for this step was found, so the barrier is unknown. One search ended thus: “The search hadn't ended after 540 DFT calculations.” The product is the lowest that a separate search with the potential found, relaxed by DFT.", "values": [{"quantity": "barrier", "definition": "No path was found.", "eV": null}, {"quantity": "adsorption energy", "definition": "The energy of the adsorbed complex less that of the reactants apart. It's negative where the gas binds, before it reacts. Only places near the reacting sites were searched.", "eV": {"r²SCAN+rVV10": -0.25, "HSE06-D3(BJ)": -0.34, "rev-vdW-DF2": -0.25, "RPBE": 0.2, "ωB97M-V": -0.31}, "agreement": "The slab's 4 methods with dispersion agree on the sign, and span 0.09 eV, or 36% of r²SCAN+rVV10's value. RPBE, without dispersion, has the opposite sign to r²SCAN+rVV10.", "zero_point_term_to_add_eV": {"r²SCAN+rVV10": 0.02}}, {"quantity": "reaction energy", "definition": "The energy of the products apart less that of the reactants apart. It's negative where the step releases energy.", "eV": {"r²SCAN+rVV10": 0.18, "HSE06-D3(BJ)": 0.14, "rev-vdW-DF2": 0.13, "RPBE": 0.38, "ωB97M-V": 0.08}, "agreement": "The slab's 4 methods with dispersion agree on the sign, and span 0.10 eV, or 56% of r²SCAN+rVV10's value. RPBE, without dispersion, has the same sign as r²SCAN+rVV10.", "zero_point_term_to_add_eV": {"r²SCAN+rVV10": 0.03}}], "states": {"about": "All of these are r²SCAN+rVV10's, unless a key names another method. An atom's number is its place in the cell, and a bonded neighbour is any atom within about 1.3 times the sum of the covalent radii, which at a saddle can be a mere contact. Energies count from the surface before the step, with any arriving gas far away. Stiff vibrations are the harmonic ones above 1300 cm⁻¹, of the atoms around the reacting bonds alone. Bader's charges are left out where their basins were doubtful, and on a slab with covalent bonds between like atoms, where their signs can mislead. Löwdin's are on another scale, and are too positive by the electrons that their orbitals miss, as their mean shows. A slab's gap and edges are those of the whole thin slab at its k-points, surface states and underside included, so they aren't the material's own. Those points omit Γ, so they can overstate even the slab's gap, and serve only to compare states. Where a molecule has no bound empty level, its LUMO is a state of its box. The dipole is the whole cell's, and is positive where its positive end is on top.", "in_order": [{"state": "the surface before the step", "is": "a minimum", "lengths_Å": {"Si5–Cl83": 2.05}, "bonded_neighbours_Å": {"Si5": "Cl83 2.05, Si3 2.32, Si2 2.32, Si17 2.34", "Cl83": "Si5 2.05"}, "loewdin_charges_e": {"Si5": 0.34, "Cl83": -0.18, "mean of all atoms": 0.05}, "gap_eV": {"r²SCAN+rVV10": 2.05, "HSE06-D3(BJ)": 2.49}, "band_edges_from_the_vacuum_eV": {"r²SCAN+rVV10": {"highest_filled": -6.44, "lowest_empty": -4.39}, "HSE06-D3(BJ)": {"highest_filled": -6.77, "lowest_empty": -4.28}}, "dipole_e_Å": -0.85}, {"state": "the arriving gas", "is": "a molecule of Ge₂H₆", "lengths_Å": {"Ge85–Ge86": 2.4}, "stiff_vibrations_per_cm": [2136, 2141, 2145, 2146, 2155, 2156], "bonded_neighbours_Å": {"Ge85": "H92 1.52, H91 1.52, H90 1.52, Ge86 2.40", "Ge86": "H88 1.52, H89 1.52, H87 1.52, Ge85 2.40"}, "loewdin_charges_e": {"Ge85": 0.28, "Ge86": 0.28, "mean of all atoms": 0.04}, "homo_lumo_gap_eV": {"r²SCAN+rVV10": 6.99, "HSE06-D3(BJ)": 7.16}}, {"state": "the adsorbed complex", "is": "a minimum off the path, the lowest that was found with the gas whole, which may lie at another site", "energy_eV": -0.25, "lengths_Å": {"Ge85–Ge86": 2.41, "Ge86–Cl83": 3.56, "Ge85–Cl83": 3.64}, "stiff_vibrations_per_cm": [2129, 2134, 2140, 2141, 2150, 2151], "bonded_neighbours_Å": {"Cl83": "Si5 2.05", "Ge85": "H92 1.52, H91 1.52, H90 1.53, Ge86 2.41", "Ge86": "H88 1.52, H87 1.53, H89 1.53, Ge85 2.41"}, "loewdin_charges_e": {"Cl83": -0.17, "Ge85": 0.26, "Ge86": 0.26, "mean of all atoms": 0.05}, "gap_eV": {"r²SCAN+rVV10": 2.05, "HSE06-D3(BJ)": 2.49}, "dipole_e_Å": -0.87}, {"state": "the surface after the step", "is": "a minimum", "lengths_Å": {"Ge85–Si5": 2.44}, "stiff_vibrations_per_cm": [2175, 2205, 2217], "bonded_neighbours_Å": {"Si5": "Si2 2.33, Si3 2.33, Si17 2.38, Ge85 2.44", "Ge85": "H90 1.51, H92 1.51, H91 1.52, Si5 2.44"}, "loewdin_charges_e": {"Si5": 0.0, "Ge85": 0.3, "mean of all atoms": 0.05}, "gap_eV": {"r²SCAN+rVV10": 2.03, "HSE06-D3(BJ)": 2.46}, "band_edges_from_the_vacuum_eV": {"r²SCAN+rVV10": {"highest_filled": -6.25, "lowest_empty": -4.22}, "HSE06-D3(BJ)": {"highest_filled": -6.56, "lowest_empty": -4.1}}, "dipole_e_Å": -0.72}, {"state": "the leaving gas", "is": "a molecule of GeH₃Cl", "lengths_Å": {"Ge86–Cl83": 2.15}, "stiff_vibrations_per_cm": [2168, 2184, 2185], "bonded_neighbours_Å": {"Cl83": "Ge86 2.15", "Ge86": "H89 1.52, H88 1.52, H87 1.52, Cl83 2.15"}, "loewdin_charges_e": {"Cl83": -0.29, "Ge86": 0.65, "mean of all atoms": 0.05}, "homo_lumo_gap_eV": {"r²SCAN+rVV10": 6.64, "HSE06-D3(BJ)": 7.32}}]}, "structures": {"about": "Positions in Å of the reacting groups and the atoms that hold them, with the vacuum along +z. The slab is periodic in its plane, so two bonded atoms may be printed a cell apart. The minima and saddles are r²SCAN+rVV10's.", "the surface before the step": "Si2 3.84 1.39 14.80; Si3 7.69 1.39 14.80; Si5 5.76 2.68 14.82; Si17 5.76 4.09 12.95; Cl83 5.76 3.45 16.72", "the surface after the step": "Si2 3.89 1.40 14.79; Si3 7.64 1.38 14.73; Si5 5.78 2.75 15.05; Si17 5.77 4.05 13.06; Ge85 5.70 3.02 17.48; H90 6.48 4.19 18.05; H91 6.28 1.72 17.99; H92 4.25 3.12 17.89"}, "run_times": ["relaxations with the learned potential PET-MAD and D3(BJ) (84 atoms): 43 s on 8 vCPUs (AMD EPYC).", "search for the step's paths with the learned potential PET-MAD and D3(BJ), 2 runs (92 atoms): 4,001 to 10,347 s each on 16 vCPUs (AMD EPYC).", "r²SCAN+rVV10 relaxation in our DFT code, with the learned potential PET-MAD choosing the steps, 4 runs (84 to 92 atoms): 34 to 108 s each on 16 vCPUs (AMD EPYC, Intel Xeon).", "r²SCAN+rVV10 single point in our DFT code, with a search for lower electronic states, 4 runs (84 to 92 atoms): 54 to 225 s each on 16 vCPUs (AMD EPYC, Intel Xeon).", "r²SCAN+rVV10 relaxation of a molecule in our DFT code, with the learned potential PET-MAD choosing the steps, 2 runs (5 to 8 atoms): 21 to 47 s each on 8 vCPUs (AMD EPYC, AMD EPYC 9755).", "r²SCAN+rVV10 single point of a molecule in our DFT code, with a search for lower electronic states, 2 runs (5 to 8 atoms): 20 to 55 s each on 8 vCPUs (AMD EPYC, AMD EPYC 9755).", "r²SCAN+rVV10 search for saddles and their ends in our DFT code, with the learned potential PET-MAD choosing the steps, 2 runs (92 atoms): 9,222 to 16,329 s each on 16 vCPUs (AMD EPYC, Intel Xeon).", "search for the lowest product with the learned potential PET-MAD and D3(BJ) (92 atoms): 148 s on 16 vCPUs (AMD EPYC).", "rev-vdW-DF2 single point of a molecule in our DFT code, with a search for lower electronic states, 2 runs (5 to 8 atoms): 14 to 34 s each on 8 vCPUs (AMD EPYC, AMD EPYC 9755).", "RPBE single point of a molecule in our DFT code, with a search for lower electronic states, 2 runs (5 to 8 atoms): 6 to 37 s each on 8 vCPUs (AMD EPYC, Intel Xeon).", "HSE06-D3(BJ) single point of a molecule in our DFT code, with a search for lower electronic states, 2 runs (5 to 8 atoms): 18 to 65 s each on 8 vCPUs (AMD EPYC, Intel Xeon).", "ωB97M-V single point of a molecule in our DFT code, with a search for lower electronic states, 2 runs (5 to 8 atoms): 39 to 90 s each on 8 vCPUs (AMD EPYC, AMD EPYC 9755).", "rev-vdW-DF2 single point in our DFT code, with a search for lower electronic states, 4 runs (84 to 92 atoms): 50 to 123 s each on 16 vCPUs (AMD EPYC, Intel Xeon).", "RPBE single point in our DFT code, with a search for lower electronic states, 4 runs (84 to 92 atoms): 40 to 110 s each on 16 vCPUs (AMD EPYC, AMD EPYC 9755, Intel Xeon).", "HSE06-D3(BJ) single point in our DFT code, with a search for lower electronic states (84 atoms): 14 s on one H200.", "ωB97M-V single point in our DFT code, with a search for lower electronic states (84 atoms): 48 s on one H200.", "HSE06-D3(BJ) single point in our DFT code, with a search for lower electronic states, 2 runs (87 to 92 atoms): 983 to 1,047 s each on 16 vCPUs (Intel Xeon).", "ωB97M-V single point in our DFT code, with a search for lower electronic states, 2 runs (87 to 92 atoms): 1,291 to 2,710 s each on 16 vCPUs (AMD EPYC, Intel Xeon).", "r²SCAN+rVV10 force constants by finite differences in our DFT code, 4 runs (84 to 92 atoms): 261 to 1,347 s each on 16 vCPUs (AMD EPYC, AMD EPYC 9755, Intel Xeon).", "r²SCAN+rVV10 force constants by finite differences in our DFT code, 2 runs (5 to 8 atoms): 106 to 262 s each on 8 vCPUs (AMD EPYC, Intel Xeon).", "HSE06-D3(BJ) single point in our DFT code, with a search for lower electronic states (92 atoms): 16 s on one H100.", "ωB97M-V single point in our DFT code, with a search for lower electronic states (92 atoms): 39 s on one H100."]}